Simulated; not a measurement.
{"property": "adsorption energy", "adsorbate": "SiMeCl3", "adsorbate_name": "trichloro(methyl)silane", "adsorbate_formula": "CH3Cl3Si", "surface": "bare Ir(111)", "series": ["Adsorption of the methylchlorosilanes on bare Ir(111), changing the number of Cl", "Adsorption of SiMeCl3 on the close-packed faces of bare metals, changing the metal"], "definition": "The energy of the slab with one adsorbate, less those of the relaxed clean slab and the free adsorbate, so that a negative one means binding. It has no zero-point, thermal or spin–orbit term.", "method": "Plane-wave PAW DFT, with a dipole correction and Gaussian smearing of 0.2 eV, extrapolated to none. r²SCAN+rVV10 relaxed the slabs at a cutoff of 570 eV with a shifted 2×2 mesh, and their energies are single points with a shifted 3×3 mesh. rev-vdW-DF2 and vdW-DF2 each relaxed the lowest structure and its references again, with no search of its own (so a looser form may be lower in it) and with the slab scaled to its own lattice, at 510 eV (570 for vdW-DF2). The free adsorbate is in a box, at Γ with 0.01 eV of smearing. The DFT code's cutoffs are the middle of a smooth edge, and its single points have its search for lower electronic states. The slab's runs have no spin.", "slab": "The slab was cut from the bulk crystal, with 4 atomic layers. The lowest 2 are held at the bulk's places. Its cell has 64 Ir, and one adsorbate on one side, which is 0.98 per nm².", "search": "The learned potential PET-MAD with D3 and another learned potential proposed poses from 240 starts and 48 further moves. DFT took a few steps in 12 trials, and went on to relax 6. The search was for the whole molecule, and didn't look for its reactions, whose products may lie much lower. Starts were put in contact, so a barrier may lie between the gas and a structure here.", "known_errors": "Against 16 measured energies of NH₃ and small organic molecules on Cu, Ag, Au and Pt, r²SCAN+rVV10 failed our check. It missed them by 0.22 eV on average (31% of their mean), always binding too strongly, and changes between like cases by 0.22 eV (42%). The other methods' errors in the energies were 11% in rev-vdW-DF2, 34% in vdW-DF2 and 55% in RPBE (4 cases). None of those adsorbates had Cl or Si. Against the RPA on its own structures, on Cu, Ru, Mo and TiN, r²SCAN+rVV10 bound molecules more strongly by 0.42 eV on average (44%, in 38 cases), and atoms and radicals by 0.45 eV (12%, in 17). rev-vdW-DF2 did so by 21% and 13%. In 70 random cases, two searches that were at least as thorough as this one differed by over 0.05 eV in five (by up to 1.2 eV, or about 50%), and in a sixth only one of them found a minimum with the molecule whole. So a lower structure is missed in a few per cent or more. In 25 cases, 1.3 to 2 times the area moved the energy by 0.02 eV on average (1%), and 0.19 at most. On ten metallic faces two more held layers moved CO's and O's energies by 0.06 eV on average (2%), and by 0.13 at most. ", "adsorption_energy_eV": {"r²SCAN+rVV10": -0.65, "rev-vdW-DF2": -0.5, "vdW-DF2": -0.44}, "lower_product_from_another_start": {"about": "So in r²SCAN+rVV10 the whole adsorbate is at best metastable. The barrier to this wasn't calculated and may be high, and other products may lie lower.", "binding": "It is split into CH3Cl2Si (bonded to the surface's Ir) and Cl (bonded to the surface's Ir). Within the adsorbate 1 Si–Cl bond opened."}, "log10_of_the_desorption_rate_per_s": {"about": "Only an estimate, which takes the binding energy for the barrier. Its prefactor of 1e16 per second is assumed, and could be off by two or three powers of ten. Each 0.1 eV of error in the energy is about another, and r²SCAN+rVV10 mostly binds too strongly, so the true rate is probably higher, and may lie outside the range. A reaction may come first.", "150 °C": {"r²SCAN+rVV10": 8, "range_over_the_functionals": [8, 11]}, "300 °C": {"r²SCAN+rVV10": 10, "range_over_the_functionals": [10, 12]}}, "in_r²SCAN+rVV10": {"geometry": {"about": "A bond here is a distance within 0.4 Å of the sum of two covalent radii, or 0.3 Å with H, and a partial one within about 0.7 Å.", "binding": "Its Cl is near enough to the surface's Ir for a long or partial bond.", "bonds_to_the_surface": {"adsorbate Cl (which had bonds to 1 Si) to surface Ir": {"ang": [3.01], "bond_index_ICOBI": [0.06]}}, "height_of_its_lowest_Cl_over_the_outermost_Ir_ang": 3.01, "its_most_changed_bonds_free_and_adsorbed_ang": {"Si–Cl": [[2.04, 2.056], [2.04, 2.055], [2.039, 2.035]], "Si–C": [[1.838, 1.831]], "C–H": [[1.091, 1.097], [1.091, 1.092], [1.091, 1.092]]}, "largest_move_in_the_slab_but_for_H_ang": {"Ir": 0.02}, "shortest_distance_to_its_periodic_images_ang": 7.01}, "parts_of_the_energy_eV": {"straining_the_slab": 0.01, "straining_the_adsorbate": 0.01, "joining_the_two_in_those_shapes": -0.67}, "rVV10's_term_within_the_whole_eV": -0.5, "bader_charges_e": {"net_on_the_adsorbate's_atoms": 0.03, "at_its_closest_bonds_before_and_after": {"adsorbate Cl (which had bonds to 1 Si)": [-0.78, -0.75], "surface Ir": [-0.07, -0.03]}}, "dipole_of_the_free_adsorbate_debye": 1.95, "work_function_clean_and_covered_eV": [5.63, 5.03], "d_band_centre_of_the_clean_site_from_the_fermi_level_eV": {"Ir": -2.32}, "other_relaxed_structures": [{"binding": "No atom of it is within bonding distance of the surface, and it has no ordinary hydrogen bond.", "energy_from_the_same_zero_eV": -0.64}], "structure": {"about": "In Å, from the slab's nearest atom, with z along the outward normal.", "cell_ang": [[10.844, 0.0, 0.0], [-5.422, 9.391, 0.0], [0.0, 0.0, 28.0]], "adsorbate": ["Si 1.42 0.80 3.91", "C -0.15 -0.11 3.71", "H -0.08 -1.10 4.17", "H -0.39 -0.24 2.65", "H -0.97 0.44 4.19", "Cl 1.91 1.06 5.86", "Cl 1.32 2.66 3.04", "Cl 2.98 -0.20 3.01"], "nearest_atoms_of_the_slab": ["Ir 0.00 0.00 0.00", "Ir 2.72 0.00 0.02", "Ir 1.36 2.36 0.02", "Ir -1.35 -2.34 0.00", "Ir -2.70 0.01 0.00", "Ir 1.36 -2.35 0.00", "Ir -1.35 2.35 0.00", "Ir 4.08 -2.35 0.00", "Ir 0.01 4.71 0.00", "Ir 5.44 0.00 0.00"]}}, "as_the_other_functionals_relaxed_it": {"rev-vdW-DF2": {"lattice_longer_by_percent": 0.6, "distance_from_its_Cl_to_Ir_ang": 3.12}, "vdW-DF2": {"lattice_longer_by_percent": 4.0, "binding": "No atom of it is within bonding distance of the surface, and it has no ordinary hydrogen bond.", "distance_from_its_Cl_to_Ir_ang": 3.57}}, "orbital_levels_from_the_vacuum_eV": {"about": "An empty level within 1.2 eV of the vacuum is left out.", "r²SCAN+rVV10": {"free_adsorbate": {"highest_filled": -8.11}}}, "runs_below": "They are those on the slab with its adsorbate, and any that ran out of memory. The references' had like inputs, and are left out with their warnings. The first steps were stopped after six on purpose, which the DFT code can call a failure.", "run_times": ["relaxations with a learned potential, and not DFT (72 atoms): 17 s on one shared H100.", "search for poses with the learned potential PET-MAD-S 1.6.0 and D3 (72 atoms): 802 s on 16 vCPUs (Intel Xeon).", "r²SCAN+rVV10 first steps from several poses in the DFT code, 4 runs (72 atoms): 421 to 1,100 s each on 8 vCPUs (AMD EPYC).", "r²SCAN+rVV10 relaxation, 3 runs (72 atoms): 209 to 653 s each on 8 vCPUs (AMD EPYC, Intel Xeon).", "r²SCAN+rVV10 single point, 3 runs (72 atoms): 362 to 837 s each on 8 vCPUs (AMD EPYC).", "rev-vdW-DF2 relaxation, 2 runs (72 atoms): 188 to 257 s each on 8 vCPUs (Intel Xeon).", "rev-vdW-DF2 single point, 2 runs (72 atoms): 125 to 146 s each on 8 vCPUs (AMD EPYC).", "vdW-DF2 relaxation, 2 runs (72 atoms): 712 to 1,053 s each on 8 vCPUs (AMD EPYC, Intel Xeon).", "vdW-DF2 single point, 2 runs (72 atoms): 126 to 472 s each on 8 vCPUs (AMD EPYC, Intel Xeon)."]}